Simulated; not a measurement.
{"formula": "FePt8Zn2", "space_group": "C2/m", "property": "plasma frequency and Fermi velocity", "method": {"name": "r²SCAN", "program": "The DFT code and BoltzTraP2 26.3.1", "known_error": "In our tests on 28 metals, its plasma frequencies missed the measured ones by 13% in the median and were mostly too high, most of all in the magnets Fe and FeSn, at 1.7 and 2.6 times the measured."}, "notes": ["BoltzTraP2 interpolated the bands from 2740 irreducible k-points. The sums over the Fermi surface are at 300 K, without spin–orbit coupling. The plasma frequency is Drude's, unscreened. All electrons are taken to have one mean free path λ, which isn't calculated. Correlations that make electrons heavier are left out.", "These are the figures of the magnetic order that is given, and can change much with that order.", "The remaining notes are on the crystal's structure and ground state.", "r²SCAN puts the magnetic metals Cr, Fe and Co too low in energy beside many of their compounds, so one that has been made can seem unstable, most of all where that element is among its competing phases.", "r²SCAN can give a metal moments that are too large, or that the real one lacks, and can choose the wrong order."], "caution": "The crystal's structure or ground state is in some doubt; see the notes after the results.", "structure": {"cell": {"a": 13.914, "b": 3.942, "c": 6.165, "beta": 106.4}, "sites": [["Fe", "2a", 0, 0, 0], ["Pt", "4i", 0.0957, 0, 0.4505], ["Pt", "4i", 0.1792, 0, 0.9196], ["Pt", "4i", 0.3604, 0, 0.8091], ["Pt", "4i", 0.4544, 0, 0.2727], ["Zn", "4i", 0.2752, 0, 0.3574]], "relaxed_in": "r²SCAN", "starting_structure": "a calculated one from the Alexandria database"}, "values": {"plasma_frequency_eV": 3.43, "rms_fermi_velocity_1e5_m_per_s": 2.81, "resistivity_times_mean_free_path_1e-16_ohm_m2": 14.5, "lowest_plasma_frequency_eV": 3.33, "highest_plasma_frequency_eV": 3.54, "resistivity_times_mean_free_path_along_best_axis_1e-16_ohm_m2": 13.3, "resistivity_times_mean_free_path_along_worst_axis_1e-16_ohm_m2": 16.1, "spin_polarisation_of_current_percent": 25}, "ground_state": {"method": "r²SCAN", "program": "dft", "energy_above_hull_meV_per_atom": 59, "magnetic_order": "ferromagnetic", "kind_of_order_is_decided_in_this_method": false}, "notes_on_the_results": {"notes": ["The plasma frequency is 3.54 eV at 16° from c, 3.41 at 16° from the normal to the bc plane and 3.33 along b, with a root mean square of 3.43.", "The resistivity times λ is 13.3 × 10⁻¹⁶ Ω m² along b, 14.5 at 18° from [10−1] and 16.1 at 26° from [101], with a harmonic mean of 14.5.", "The mean plasma frequency is 2.71 eV for the majority spin and 2.09 eV for the minority spin, which add in squares. In these sums the two spins have 0.37 and 0.47 states per eV and atom, with root-mean-square velocities of 3.34 and 2.30 × 10⁵ m/s. With one relaxation time, the current's spin polarisation is 25%, in favour of the majority spin.", "The remaining notes are on the crystal's structure and ground state.", "The magnetic order is undecided, since the lowest states are too close to rank with confidence."]}, "run_times": {"this_property": ["r²SCAN single point with band energies, 14 runs (11 atoms, 640 k-points, spin-polarised): from 24 s (bands at 316 k-points) to 2.2 min (bands at 457 k-points) on 16 vCPUs, summing to 17 min.", "BoltzTraP2, band interpolation and Boltzmann transport, 4 runs (11 atoms): from 7 s (15 bands, 128 irreducible k-points) to 44 s (16 bands, 2,740 irreducible k-points) on 4 vCPUs (Intel Xeon), summing to 72 s.", "Together these used 4.5 vCPU-hours."]}}